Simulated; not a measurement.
{"formula": "Sc4NiRh", "space_group": "C2/c", "property": "electric field gradients and quadrupole couplings", "method": {"name": "r²SCAN", "program": "our DFT code", "known_error": "In our tests on 74 crystals, 83 quadrupole couplings of various elements lay typically 10% from the measured ones, and within 25% four times in five, though small ones can be far off."}, "notes": ["The gradients are for atoms at rest. Vzz is the tensor's principal value of largest size. A coupling is the size of eQVzz/h, for the isotope's tabulated quadrupole moment Q (Stone, IAEA, INDC(NDS)-0833, 2021). A site's number counts its element's sites in the structure's order.", "The gradient at Ni is less sure than the known error says. In our repeats of gradients over 0.3 × 10²¹ V/m² that passed our other checks, our DFT code's and VASP's sizes differed by over a quarter at 17 of 48 sites of Ni and 12 of 44 of Ir, against 4% of all others."], "caution": "Some of these results are doubtful; see the notes after them.", "structure": {"cell": {"a": 8.235, "b": 12.088, "c": 5.656, "beta": 122.14}, "sites": [["Sc", "8f", 0.1282, 0.1766, 0.0988], ["Sc", "8f", 0.1983, 0.4368, 0.2723], ["Ni", "4e", 0, 1.0008, 0.25], ["Rh", "4e", 0, 0.6418, 0.25]], "relaxed_in": "r²SCAN", "starting_structure": "a calculated one from the Alexandria database"}, "values": {"sites": {"Sc1": {"Vzz_1e21_V_per_m2": -1.93, "asymmetry": 0.68, "Vzz_axis": "at 15° to its shortest bond (to Ni)", "isotope": "45Sc", "quadrupole_coupling_size_MHz": 10.2, "highest_NQR_line_MHz": 2.09}, "Sc2": {"Vzz_1e21_V_per_m2": -3.42, "asymmetry": 0.85, "Vzz_axis": "towards a neighbouring Rh", "isotope": "45Sc", "quadrupole_coupling_size_MHz": 18.2, "highest_NQR_line_MHz": 3.6}, "Ni": {"Vzz_1e21_V_per_m2": 0.79, "asymmetry": 0.69, "isotope": "61Ni", "quadrupole_coupling_size_MHz": 3.09, "highest_NQR_line_MHz": 1.67}, "Rh": {"Vzz_1e21_V_per_m2": 6.96, "asymmetry": 0.37}}}, "ground_state": {"method": "r²SCAN", "program": "our DFT code", "energy_above_hull_meV_per_atom": 61, "magnetic_order": "none"}, "notes_on_the_results": {"notes": ["At Ni and Rh, a coarser mesh of k-points may change the gradient by up to a quarter, or by 0.04 × 10²¹ V/m² where it is small.", "Where the asymmetry is near 1, Vzz's sign and axis say little."]}, "run_times": {"this_property": ["Our DFT code, r²SCAN single point with electric field gradients, 2 runs (12 atoms): 12 s (360 k-points) and 23 s (891 k-points) on 16 vCPUs (AMD EPYC)."]}}